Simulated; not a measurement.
{"formula": "PbDyCuSe3", "space_group": "Pnma", "property": "orbital make-up of the electronic states", "method": {"name": "r²SCAN, with Löwdin's projections of the states", "program": "our DFT code", "known_error": "In our tests on 61 crystals, our DFT code and VASP agreed within 0.05 eV on a centre and 1 point on a share nine times in ten, but another choice of orbitals often changes a share by 10 to 60% of itself, and typically moves a centre by 0.1 eV, or by 0.3 for an early metal's d and 0.7 for a metal's p."}, "notes": ["Our DFT code projects the states on free atoms' orbitals, made orthogonal by Löwdin's method, and our own script averages over energy, so counts and shares are approximate.", "A shell's centre is the mean energy of the middle 80% of its filled states, over all its element's atoms, and its marks are the means around their 10% and 90% points. Its count includes its share of the bonds, so a formally empty shell has one too.", "Energies are from the valence-band top, and states are counted down to −12 eV, or −17 for Pb 6s, Pb 6p, Dy 5d and Se 4p. A shell may have gaps between its marks, so its centre is a mean and needn't be a level. Weight in a distant band can pull a mark far out, and the centre too.", "The shares of the highest filled and the lowest empty state are means over any states that are degenerate with them. Those within 0.3 eV can differ, since a flatter band nearby can outweigh that state.", "The rest of the states lies in shells that aren't named, such as most elements' outer s, or in no orbital, as between the atoms. Most metals' empty p shells aren't projected on, so their neighbours' counts and shares take in part of that weight.", "The d shell of Dy is wide enough to take in part of the neighbours' states, so its weight in the filled states can be too high.", "These states are calculated without spin–orbit coupling, which would split Pb 6p and Se 4p.", "The remaining notes are on the crystal's structure and ground state.", "Dy is calculated as trivalent, with its 4f electrons held in the core, so their moment and levels are left out. Its PAW file is pslibrary's, regenerated with an added f projector that was set by agreement with VASP.", "r²SCAN puts Cu's and Ag's filled d levels too high, so such a compound's gap is typically 0.6 to 1.1 eV too narrow, and can close.", "With spin–orbit coupling a gap in r²SCAN is usually too narrow, so it needn't be nearer the real one than the gap without.", "The ground state's values with spin–orbit coupling are our DFT code's without it, plus the changes that VASP finds in r²SCAN, since our DFT code can't add it with our PAW files that hold 4f electrons in the core."], "caution": "The crystal's structure or ground state is in some doubt; see the notes after the results.", "structure": {"cell": {"a": 10.607, "b": 4.05, "c": 13.555}, "sites": [["Pb", "4c", 0.2219, 0.25, 0.004], ["Dy", "4c", 0.4795, 0.25, 0.2427], ["Cu", "4c", 0.2643, 0.25, 0.7215], ["Se", "4c", 0.0893, 0.25, 0.6066], ["Se", "4c", 0.2334, 0.25, 0.3293], ["Se", "4c", 0.453, 0.25, 0.6156]], "relaxed_in": "r²SCAN", "starting_structure": "a calculated one from the Materials Project"}, "values": {"filled_shells": {"Pb 6s": {"electrons_per_atom": 2.0, "centre_eV": -7.81, "lower_mark_eV": -9.2, "upper_mark_eV": -2.5}, "Pb 6p": {"electrons_per_atom": 1.5, "centre_eV": null, "lower_mark_eV": null, "upper_mark_eV": -1.3}, "Dy 5d": {"electrons_per_atom": 1.9, "centre_eV": null, "lower_mark_eV": null, "upper_mark_eV": -1.0}, "Cu 3d": {"electrons_per_atom": 9.7, "centre_eV": -1.9, "lower_mark_eV": -3.3, "upper_mark_eV": -0.7}, "Se 4p": {"electrons_per_atom": 4.7, "centre_eV": -2.76, "lower_mark_eV": -4.6, "upper_mark_eV": -0.8}}, "shares_within_0.3_eV_of_the_valence_band_top_percent": {"Se 4p": 56, "Cu 3d": 36, "Dy 5d": 2, "Pb 6p": 2, "Pb 6s": 2, "the rest": 2}, "shares_within_0.3_eV_of_the_conduction_band_bottom_percent": {"Pb 6p": 45, "Dy 5d": 30, "Se 4p": 10, "Cu 3d": 2, "the rest": 12}, "shares_of_the_highest_filled_state_percent": {"Se 4p": 62, "Cu 3d": 37, "the rest": 1}, "shares_of_the_lowest_empty_state_percent": {"Pb 6p": 46, "Dy 5d": 29, "Se 4p": 9, "Cu 3d": 3, "the rest": 13}}, "ground_state": {"method": "r²SCAN", "program": "our DFT code", "energy_above_hull_meV_per_atom": 0, "magnetic_order_without_4f_moments": "none"}, "notes_on_the_results": {"notes": ["Part of Pb 6p lies far down, among the s bands, which pull its lower mark down to −12.4 eV, and can pull its centre too, which comes out at −4.37 eV, so neither is given as a value.", "Part of Dy 5d lies far down, among the s bands, which pull its lower mark down to −11.7 eV, and can pull its centre too, which comes out at −3.60 eV, so neither is given as a value.", "The remaining notes are on the crystal's structure and ground state.", "The ground state's band edges weren't searched for again with spin–orbit coupling, so its gap with that may be too wide."]}, "run_times": {"this_property": ["Our DFT code, r²SCAN single point with density of states (24 atoms, 54 k-points, 336-point k-mesh for the density of states): 96 s on 16 vCPUs (AMD EPYC)."]}}